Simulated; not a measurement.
{"formula": "RbScCr2O8", "space_group": "P-3m1", "property": "surface energy and band edges", "of": {"face": "(1 0 -1 0)", "termination": "O (out of CrO2), with CrO (out of CrO2) at 1.56 Å and 2 O at 2.34 Å beneath it as cut"}, "method": {"name": "r²SCAN on a slab, with HSE06 for the band edges that are marked so", "program": "dft", "known_error": "In our tests on ten faces, ionisation energies were on average 0.4 eV off in HSE06 and 0.8 in r²SCAN, and up to 1.1 and 1.7 too low (MgO), and seven faces' affinities 0.3 and 0.4 eV off on average, and up to 0.9 and 1.2; the surface energy is untested."}, "notes": ["The band edges are the crystal's own, and leave out the face's states in the gap.", "The cut isn't flat, but goes round some atoms.", "The cut breaks 9.4 Rb–O (3.04 to 3.24 Å) and 4.7 Sc–O (2.08 Å) bonds per nm², for the two new faces together.", "The slab is bare and stoichiometric. A learned potential (PET-OMat) chose its cut and starting positions, from which r²SCAN relaxed it, with its middle held. A reconstruction may have been missed.", "The remaining notes are on the crystal's structure and ground state.", "In a chromate or an alkali metal's vanadate, the gap in r²SCAN can be too wide, as four were by 15 to 23% in our tests."], "structure": {"cell": {"a": 5.569, "c": 7.638}, "sites": [["Rb", "1a", 0, 0, 0], ["Sc", "1b", 0, 0, 0.5], ["Cr", "2d", "1/3", "2/3", 0.2643], ["O", "2d", "1/3", "2/3", 0.0555], ["O", "6i", 0.1713, 0.8287, 0.3342]], "relaxed_in": "r²SCAN", "starting_structure": "a calculated one from the Materials Cloud three-dimensional crystals database, as copied in the data set Massive Atomic Diversity", "slab": {"atoms": 60, "thickness_A": 24.1, "surface_cell": {"a": 5.57, "b": 7.64, "gamma": 90.0}}}, "values": {"surface_energy_J_per_m2": 0.5, "ionisation_energy_eV": 9.03, "electron_affinity_eV": 6.39, "ionisation_energy_hse06_eV": 9.77, "electron_affinity_hse06_eV": 6.06, "gap_at_face_eV": 1.88, "filled_surface_states_above_valence_top_eV": 0.76, "tensile_surface_stress_averaged_over_directions_N_per_m": 0.0, "outer_atoms_move_out_from_slab_middle_A": {"O": -0.11}}, "ground_state": {"method": "r²SCAN", "program": "dft", "energy_above_hull_meV_per_atom": 0, "magnetic_order": "none"}, "run_times": {"this_property": ["The learned potential PET-OMat, first guess at the structure, which DFT may not use (12 atoms): 9 s on 4 vCPUs (AMD EPYC).", "The learned potential PET-OMat, screening and relaxations of candidate slabs, 3 runs (at most 128 atoms): from 87 s (1 face) to 12 min (12 faces) on 16 vCPUs, summing to 17 min.", "r²SCAN relaxation in a fixed cell, 6 runs (cell with vacuum): from 14 s (48 atoms, 6 k-points, 5 steps) to 69 s (72 atoms, 6 k-points, 8 steps) on 16 vCPUs, summing to 3.9 min.", "r²SCAN single point, 7 runs (cell with vacuum): from 13 s (48 atoms, 12 k-points) to 53 s (72 atoms, 8 k-points) on 16 vCPUs, summing to 3.3 min.", "r²SCAN single point, 5 runs: from 8 s (12 atoms, 60 k-points) to 39 s (48 atoms, 3 k-points, cell with vacuum) on 4 vCPUs, summing to 85 s.", "r²SCAN single point with band energies, 3 runs (cell with vacuum): from 48 s (72 atoms, 8 k-points, bands at 18 k-points) to 73 s (72 atoms, 12 k-points, bands at 18 k-points) on 16 vCPUs, summing to 3.0 min.", "r²SCAN single point with band energies, 2 runs (12 atoms, bands at 1 k-point): 4 s (48 k-points) and 4 s (36 k-points) on 4 vCPUs (AMD EPYC).", "HSE06 single point with band energies (12 atoms, 48 k-points, bands at 1 k-point): 23 s on 16 vCPUs (Intel Xeon).", "HSE06 single point, 3 runs (cell with vacuum): from 37 s (36 atoms, 6 k-points) to 2.3 min (48 atoms, 6 k-points) on 16 vCPUs, summing to 3.7 min.", "Together these used 8.3 vCPU-hours.", "These runs were for 3 cuts of its faces together."]}}